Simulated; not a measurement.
{"formula": "Nd2CuO4", "space_group": "I4/mmm", "property": "the optical frequencies, with the atoms that move in each", "method": {"name": "lattice dynamics at Γ, starting from the crystal as relaxed in r²SCAN+D4", "program": "our DFT code", "run_in": "r²SCAN+D4", "as_run": ["Our DFT code calculated the vibrations at Γ from displacements in r²SCAN+D4, for the relaxed crystal, in its magnetic order and averaged over that order's domains."], "in_general": "The harmonic frequencies at the zone centre of the primitive cell are calculated in the ground state's own method and magnetic order, for a metal or an insulator. They leave out the longitudinal shift, anharmonicity and the rest of the zone, so they can't show that a crystal is stable. Against 15 or more crystals' measurements, r²SCAN's and HSE06's highest frequency was typically 2 or 3% off, more if soft. Our DFT code gives the force constants, or VASP the forces on displaced atoms, from which our own scripts take them. The scripts impose the crystal's symmetry and the acoustic sum rule, and find the modes.", "caveats": ["Our PAW files hold the 4f electrons of Nd in the core, as those of a trivalent ion, so its 4f moments and levels are left out unless a method treats that shell by name."]}, "notes": ["Our DFT code calculated the vibrations at Γ from displacements in r²SCAN+D4, for the relaxed crystal, in its magnetic order and averaged over that order's domains."], "structure": {"cell": {"a": 3.941, "c": 12.23}, "sites": [["Nd", "4e", 0, 0, 0.3512], ["Cu", "2a", 0, 0, 0], ["O", "4c", 0, 0.5, 0], ["O", "4d", 0, 0.5, 0.25]], "relaxed_in": "r²SCAN+D4", "starting_structure": "a measured one from the Crystallography Open Database"}, "values": {"lowest_optical_vibration_at_Γ_in_cm⁻¹": 125, "highest_vibration_at_Γ_without_the_longitudinal_shift_in_cm⁻¹": 518}, "notes_on_the_results": {"notes": ["Optical vibrations at Γ in cm⁻¹, each with the element that has the largest share of its kinetic energy: 125 (×2, 99% Nd), 125 (×2, 53% Cu), 137 (76% Cu), 232 (100% Nd), 277 (84% O), 278 (100% O), 295 (×2, 81% O), 351 (100% O), 369 (×2, 89% O), 494 (×2, 89% O), 515 (97% O), 518 (×2, 99% O). In a polar crystal these are the transverse frequencies.", "Each element's frequency in cm⁻¹, if one of its atoms moved in every primitive cell, all in step, with the other atoms held, as a root mean square over sites and directions: Nd 151, Cu 208 and O 396. That leaves out the forces between an atom and its own copies, the nearest 3.9 Å away, so an atom that moved alone could be far faster. The root mean square of all the frequencies at Γ, with the three acoustic ones as zero, is 320 cm⁻¹."]}, "run_times": {"this_calculation": ["Our DFT code, r²SCAN+D4 finite-difference Γ-point phonons with their ground state (14 atoms, 128 k-points, spin-polarised): 11 min on 16 vCPUs (Intel Xeon)."]}}